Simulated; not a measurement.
{"formula": "K3Zn2PdF9", "space_group": "P-3m1", "property": "magnetic ground state among collinear orders", "method": {"name": "r²SCAN", "program": "dft", "known_error": "On insulators without a U in our tests, it told rightly whether a magnet has a net moment or is an antiferromagnet in 124 of 135, missed measured ordered moments by 0.4 μB on average, and gave an order to 9 of 22 that really have none. Its competing phases and elements may have used any of our builds. Put on one zero, their energies agreed within 0.13 meV per atom in nine of ten, but about one magnetic run in fifty ended in another state."}, "notes": ["The moments are spins alone, and a site's is that within a sphere whose radius is about 0.4 of its atom's shortest bond.", "A label such as F2 counts that element's sites, in the structure's order."], "caution": "Some of these results are doubtful; see the notes after them.", "values": {"magnetic_order": "antiferromagnetic", "kind_of_order_is_decided_in_this_method": true, "net_moment_μB_per_formula_unit": 0.0, "site_moments_μB": {"Pd": [1.39, -1.39], "F2": [0.06, -0.06]}, "list_of_orders": [{"order": "the ground state's order (spins opposed in 2/3 of the Pd–Pd pairs at 5.82 Å and none at 7.16 Å)", "energy_meV_per_magnetic_atom": -13.5}, {"order": "spins opposed in 2/3 of the Pd–Pd pairs at 5.82 Å and all at 7.16 Å", "energy_meV_per_magnetic_atom": -13.5}, {"order": "spins opposed in none of the Pd–Pd pairs at 5.82 Å and all at 7.16 Å", "energy_meV_per_magnetic_atom": -0.7}, {"order": "parallel spins", "energy_meV_per_magnetic_atom": 0}]}, "structure": {"cell": {"a": 5.823, "c": 7.161}, "sites": [["K", "1a", 0, 0, 0], ["K", "2d", "1/3", "2/3", 0.3359], ["Zn", "2d", "1/3", "2/3", 0.8432], ["Pd", "1b", 0, 0, 0.5], ["F", "3e", 0.5, 0, 0], ["F", "6i", 0.1727, 0.8273, 0.6773]], "relaxed_in": "r²SCAN", "starting_structure": "a calculated one from the Alexandria database"}, "ground_state": {"method": "r²SCAN", "program": "dft", "energy_above_hull_meV_per_atom": 12}, "notes_on_the_results": {"notes": ["By their coarse meshes of k-points, the list's energies can be several meV off.", "Spins are opposed in 2/3 of the Pd–Pd pairs at 5.82 Å and in none at 7.16 Å. The spins form alternating (100) layers, 5.0 Å apart.", "This is the lowest state found from five collinear starts. The list's distances and energies, per Pd, are from rougher runs with fewer k-points, on the structure relaxed from parallel spins. With the full k-points, and relaxed only where that promised a gain, this state lies 13.5 meV per Pd below parallel spins. Relaxing this order promised next to no gain, so its structure is the one to which the parallel start relaxed. The list leaves out the state without moments, which lies at +956.", "By our own fit to the orders' energies, the Pd–Pd pairs at 5.82 Å favour opposed spins, yet this order has 1/3 of them parallel. So a non-collinear order, which this search leaves out, is likely to be lower.", "Without a U, the gap in r²SCAN of a compound with moments on an open d shell can be several times too narrow."]}}